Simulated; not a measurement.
{"step": "H2* + O* → OH* + H*", "covered_by": "Si*, 20 in the cell, or 14.8 a nm²", "face": "Mo₃Si(110)", "about": "Part of a network of reactions for the thermal atomic layer deposition of Mo3Si on itself. The slab was cut from the crystal at rev-vdW-DF2's lattice (a = 4.891 Å), and is 6.7 Å thick, with its lowest 44% of atoms held and Si outermost. In rev-vdW-DF2 it had the lowest surface energy of 15 endings of 5 low-index faces that aren't polar, each in its smallest cell, at chemical potentials midway between those of the film's equilibria with its two neighbouring solids. In rev-vdW-DF2's tests of this slab with Cl, CO and an adatom, a finer k-mesh than the energies' moved an energy of adsorption by up to 0.008 eV (0.5%), a wider cell (where the site was the same) by 0.005 eV (0.3%), and more held layers by 0.05 eV (3.1%), where the percentages are of those energies' mean size.", "method": "Plane-wave PAW DFT in our DFT code. rev-vdW-DF2 made the structures and vibrations, from starts that learned potentials proposed, and r²SCAN+rVV10, optB88-vdW and RPBE are single points on those structures. optB88-vdW is close kin to rev-vdW-DF2, so their agreement shows little. RPBE has no dispersion, so it binds large fragments too weakly, to the slab and to each other. A star marks what is adsorbed. Energies are electronic, with no zero-point energy unless they say so. PET-MAD ran with D3 dispersion. The slab is Mo48Si24, with its lowest 32 atoms held, in a cell of 1.35 nm² by 27.5 Å, with a dipole correction. Its k-mesh is 2×2 shifted for structures and 3×3 shifted for energies, which are extrapolated from a Gaussian smearing of 0.2 eV. Each energy had a search for lower electronic states. rev-vdW-DF2's also tested for a magnet, and the other methods have spin only where it found one. In a bond or a structure the slab's atoms are marked (s) and the layer's (l), and z is from the slab's highest atom under the layer alone. Atoms count as bonded within 1.22 times the sum of their covalent radii plus 0.1 Å, and hollows of different stacking aren't told apart. Wavenumbers are with the slab held still, so by the reduced mass the stretch of a bond to one of its atoms is too low, by up to about half where that atom is much the lighter. The layer is held still too, so the stretch of a heavy atom's bond to one of its light atoms can be several times too low. The layer serves as the surface. Its atoms stay near their places in the lowest arrangement found in which all touch the slab, and none of the slab's moves by over about 1.8 Å. Each energy is taken against that layer alone. Whatever the equation names is added to the whole layer. Whether such a layer would form, or last at a process's temperature, isn't tested here. Each reactant and product is at its lowest found, in a cell of its own with the whole layer. But H2* was sought by landing the free molecule, so a lower form may lie behind a barrier. A path may pass through such a form, and the values still count from the given one.", "the_layer_alone_in_rev-vdW-DF2": {"copies_by_their_bonds": {"Si to 3 Mo and 2 Si": 8, "Si to 2 Mo and 1 Si": 4, "Si to 1 Mo and 1 Si": 4, "Si to 2 Mo and 2 Si": 2, "Si to 1 Mo": 2}, "contacts_of_bonding_length_between_copies": {"Si–Si": 27}}, "search": "The learned potential PET-MAD began 18 scans and 40 guesses with the bonds half made, and refined the lowest. DFT tried 2 of its lowest paths, and a lower one may exist. Moves between sites are taken to be faster than the step.", "known_errors": ["Against 15 barriers of small molecules on Ru, Rh, Ir and NiAl, derived from measurements (three are those of functionals that match molecular beams, one of them RPBE), the mean absolute error was 0.41 eV (46% of the mean size) in rev-vdW-DF2, 0.50 (55%) in r²SCAN+rVV10, 0.35 (39%) in optB88-vdW and 0.16 (18%) in RPBE. On average rev-vdW-DF2 put the 7 from the gas 0.56 eV (77%) too low, the 5 splittings on the surface 0.29 eV (31%) too low and the 3 recombinations 0.28 eV (22%) too high. In rev-vdW-DF2, 29 differences between them of over 0.2 eV (0.87 on average) were 58% off, and 86% had the right sign. So rev-vdW-DF2 missed our pass mark (0.2 eV and 25%, with differences under 50% off and 85% right in sign). RPBE met it. Trends between faces are barely tested. No measured case had a halogen, a precursor or a large ligand, or was on Mo or a silicide.", "That check is of clean faces. Among spectators only two values were checked, water's binding among O on Ru and CO's barrier to burning among O on Rh (with 0.44 of a layer, against the measured 0.5), and the mean absolute error was 0.18 eV (20% of the mean size) in rev-vdW-DF2, 0.33 (37%) in r²SCAN+rVV10, 0.18 (21%) in optB88-vdW and 0.27 (30%) in RPBE. These are too few for a pass.", "A lower arrangement may exist. A fragment that is no step's reactant has seldom had such a start.", "Of 161 random states and tops on covered faces, a search twice as long from another seed found one lower by over 0.1 eV for 29 (18%), by 1.12 eV at most, and only a higher one for 25. It found one for 1 of the 2 that had none.", "In 14 random cases with no spin in the narrower cells, VASP's r²SCAN+rVV10 gave the saddles' heights over their two ends within 0.008 eV of this program's on average (1.0% of their mean size), and 0.04 eV at worst."], "outcome": "The top is a saddle that was converged on DFT's forces, with a negative curvature along its mode. DFT relaxations from its two sides gave the structures before and after it. Those could stop at 0.05 eV/Å, so either may be a shelf and no true minimum.", "top_above_the_reactants_eV": {"covered": {"r²SCAN+rVV10": 2.03, "optB88-vdW": 2.09, "RPBE": 2.08}, "clean": {"rev-vdW-DF2": 0.51, "r²SCAN+rVV10": 0.5, "optB88-vdW": 0.52, "RPBE": 0.49}}, "top_above_the_products_eV": {"covered": {"r²SCAN+rVV10": 1.41, "optB88-vdW": 1.71, "RPBE": 1.84}, "clean": {"rev-vdW-DF2": 0.35, "r²SCAN+rVV10": 0.43, "optB88-vdW": 0.32, "RPBE": 0.54}}, "reaction_energy_eV": {"covered": {"rev-vdW-DF2": 0.52, "r²SCAN+rVV10": 0.62, "optB88-vdW": 0.37, "RPBE": 0.24, "range": "0.38 eV, 87% of their mean size (0.25 eV without RPBE)", "signs": "agree"}, "clean": {"rev-vdW-DF2": 0.16, "r²SCAN+rVV10": 0.08, "optB88-vdW": 0.2, "RPBE": -0.05}}, "rise_of_the_top_from_the_clean_face_eV": {"r²SCAN+rVV10": 0.76, "optB88-vdW": 0.64, "RPBE": 0.81, "signs": "agree"}, "rates": {"about": "By transition-state theory, at kT/h over the highest in free energy of the top and the two sides, with no tunnelling, diffusion or count of equivalent paths. Where two fragments meet, a constant is per site, and is to be multiplied by both coverages. The adsorbate's atoms vibrate harmonically on a rigid slab, with imaginary modes and those under 50 cm⁻¹ raised to that, which understates the entropy of what is loosely bound. They leave out the layer's own vibrations and the entropy of its arrangements.", "°C": [200, 300, 400], "forward": {"rev-vdW-DF2_zero_point_change_to_the_top_eV": 0.04, "rev-vdW-DF2_prefactor_over_the_top_at_300_°C_per_s": "6.1e+09", "log10_rate_constant_per_s": {"rev-vdW-DF2": [-11.8, -8.2, -5.6], "r²SCAN+rVV10": [-12.0, -8.4, -5.8], "optB88-vdW": [-12.6, -8.9, -6.2], "RPBE": [-12.5, -8.8, -6.2], "range": [0.8, 0.7, 0.6], "range_without_RPBE": [0.8, 0.7, 0.6]}}, "backward": {"rev-vdW-DF2_zero_point_change_to_the_top_eV": -0.12, "rev-vdW-DF2_prefactor_over_the_top_at_300_°C_per_s": "6.3e+11", "log10_rate_constant_per_s": {"rev-vdW-DF2": [-2.8, -0.3, 1.5], "r²SCAN+rVV10": [-1.9, 0.4, 2.1], "optB88-vdW": [-5.2, -2.2, -0.2], "RPBE": [-6.5, -3.4, -1.1], "range": [4.6, 3.8, 3.2], "range_without_RPBE": [3.3, 2.6, 2.3]}}}, "in_rev-vdW-DF2": {"apart": {"H2*": "no bond to the slab", "O*": "O to 2 Si", "H*": "H to 1 Si", "OH*": "O to 1 Si"}, "along_the_path": {"before": {"eV_against_the_top_on_the_structures_mesh": -1.22, "parting_H1–H2_Å": 0.75, "forming_H2–O3_Å": 3.01, "bonded": "O to 2 Si"}, "top": {"eV_against_the_top_on_the_structures_mesh": 0.0, "parting_H1–H2_Å": 0.95, "forming_H2–O3_Å": 1.35, "bonded": "H to 1 Si; O to 2 Si"}, "after": {"eV_against_the_top_on_the_structures_mesh": -0.99, "parting_H1–H2_Å": 2.71, "forming_H2–O3_Å": 0.97, "bonded": "H to 1 Si; O to 1 Si"}}, "at_the_top": {"bonds_to_the_slab_Å": {"H1–Si(l)": [1.81], "O3–Si(l)": [1.77, 1.78]}, "own_bonds_Å": {"H1–H2": 0.95}, "bader_charge_e": -1.54, "bader_charges_e": {"H1": -0.38, "H2": 0.35, "O3": -1.51}, "work_function_eV": {"the_layer_alone": 4.7, "with_it": 4.61}, "wavenumbers_cm-1": "1117i 255 444 515 550 880 1111 1245 1690", "structure_Å": "H1 0.00 0.00 2.67; H2 -0.68 0.66 2.77; O3 -1.80 1.41 2.65; Si(l) -0.41 -1.38 1.58; Si(l) -2.90 0.30 1.81; Si(l) -1.67 2.62 1.35"}}, "notes": ["H2* is bound differently on the clean face (H to 1 Mo (×2)), so the two faces' values are of unlike states."], "doubts": ["Some of these results are doubtful; see the notes after them."], "notes_on_the_results": {"doubts": ["O* moves distant atoms of the slab or the layer by up to 0.68 Å, so its energy may include a change of the face itself.", "H* moves distant atoms of the slab or the layer by up to 1.14 Å, so its energy may include a change of the face itself.", "The top moves distant atoms of the slab or the layer by up to 0.49 Å, so its energy may include a change of the face itself."]}, "run_times": ["a search for a fragment's layers with the learned potential PET-MAD (104 atoms): 2,033 s on 16 vCPUs (AMD EPYC).", "anneals by molecular dynamics, and relaxations with a learned potential, and not DFT (92 atoms): 119 s on one shared H100.", "relaxations with a learned potential, and not DFT (92 atoms): 2 s on one shared H100.", "rev-vdW-DF2 relaxation of a slab in our DFT code, 5 runs (92 atoms): 88 to 112 s each on 16 vCPUs (AMD EPYC).", "rev-vdW-DF2 single point on a slab in our DFT code, with a search for lower electronic states, 4 runs (92 to 95 atoms): 26 to 309 s each on 16 vCPUs (AMD EPYC).", "a search for a fragment's poses with the learned potential PET-MAD (94 atoms): 169 s on 16 vCPUs (AMD EPYC).", "a search for a step's saddles with the learned potential PET-MAD (95 atoms): 1,254 s on 16 vCPUs (AMD EPYC).", "rev-vdW-DF2 search for a saddle and its ends in our DFT code, with the learned potential PET-MAD choosing the steps (95 atoms): 5,273 s on 16 vCPUs (Intel Xeon).", "r²SCAN+rVV10 single point on a slab in our DFT code, with a search for lower electronic states, 2 runs (92 to 95 atoms): 247 to 266 s each on 16 vCPUs (AMD EPYC, Intel Xeon).", "optB88-vdW single point on a slab in our DFT code, with a search for lower electronic states, 2 runs (92 to 95 atoms): 65 to 189 s each on 16 vCPUs (AMD EPYC, Intel Xeon).", "RPBE single point on a slab in our DFT code, with a search for lower electronic states, 2 runs (92 to 95 atoms): 103 to 113 s each on 16 vCPUs (Intel Xeon).", "rev-vdW-DF2 force constants of an adsorbate by finite differences in our DFT code (95 atoms): 422 s on 16 vCPUs (Intel Xeon)."]}